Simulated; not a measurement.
{"formula": "La2Ni4CuB4", "space_group": "C2/m", "property": "optical response and colour of a metal", "method": {"name": "r²SCAN", "program": "dft", "known_error": "In our tests on 21 metals, its reflectance near 633 nm missed the measured one by 4 percentage points in the median, but by 19 to 28 in copper, TiN and AuAl₂, and in an earlier test by 38 in VN."}, "notes": ["The spectrum is that of independent particles, without local fields or spin–orbit coupling. The free electrons' damping isn't calculated, but taken as 0.1 eV. The transitions between bands are smeared by 0.1 eV, and their lifetimes, which would smooth peaks and dips, are left out.", "A reflectance is a flat surface's at normal incidence, and the colour is that of its mirror reflection in daylight. They and ε are means over polarisations. The film is free-standing and has that mean ε, and the sunlight is AM1.5G. The sphere is far smaller than the wavelength, and a value for a range is a mean over photon energy.", "r²SCAN misplaces the f levels of La, so the transitions from or to them are unreliable.", "The lowest plasmon is taken as the first energy at which ε₁ rises through zero with an ε₂ under 2, or under 5 if that zero is sharp. The strongest peak of energy loss can lie far higher. Over 8 eV ε₁ often grazes zero, so the plasmon can be many eV wide, and another zero could have counted. Its energy hasn't been tested against measurement."], "structure": {"cell": {"a": 9.71, "b": 5.224, "c": 6.726, "beta": 124.07}, "sites": [["La", "4i", 0.264, 0, 0.8402], ["Ni", "8j", 0.0803, 0.2554, 0.3766], ["Cu", "2a", 0, 0, 0], ["B", "4i", 0.2243, 0, 0.3458], ["B", "4i", 0.4043, 0, 0.3617]], "relaxed_in": "r²SCAN", "starting_structure": "a calculated one, made by putting other elements into a structure from the Materials Project or the Crystallography Open Database and relaxing it with the learned potential PET-OMat"}, "values": {"unscreened_plasma_energy_of_free_electrons_eV": 2.36, "least_unscreened_plasma_energy_over_polarisations_eV": 2.06, "polarisation_of_plasmon_and_onset": "in the direction in which the crystal conducts best", "lowest_plasmon_eV": 14.59, "interband_onset_eV": null, "reflectance_percent": {"450 nm": 47, "550 nm": 49, "633 nm": 51, "650 nm": 51}, "permittivity_at_633_nm": {"ε1": 2.9, "ε2": 20}, "interband_ε2": {"0.5 eV": 32, "0.75 eV": 22, "1 eV": 23, "1.25 eV": 28, "1.5 eV": 27, "2 eV": 20, "3 eV": 15, "5 eV": 7.5}, "colour_CIELAB": {"L*": 75, "a*": 2, "b*": 2, "C*": 3}, "sunlight_absorbed_by_an_opaque_piece_percent": 48, "daylight_through_a_10_nm_film_percent": 26, "width_of_hyperbolic_range_eV": 0.0, "absorption_of_a_small_sphere_in_water_um2_per_um3": {"400 to 700 nm": 15, "700 to 1350 nm": 4.4}, "mean_interband_ε2_from_800_to_2500_nm": 25}, "ground_state": {"method": "r²SCAN", "program": "dft", "energy_above_hull_meV_per_atom": 6, "magnetic_order": "none"}, "notes_on_the_results": {"notes": ["The free electrons' plasma energy is 2.36 eV (2.5 along b, 2.5 at 17° from c and 2.1 at 51° from a). The plasmon is given for light polarised in the direction in which the crystal conducts best. That polarisation's ε₁ first rises through zero at 0.63 eV, but with an ε₂ of 26 that is too damped to count as a plasmon. The lowest zero that is sharp, or has little loss, is the plasmon at 14.59 eV.", "Up to 8 eV, the mean ε₂ of the transitions between bands has a local peak of 28 at 1.3 eV. For light polarised in the direction in which the crystal conducts best, the ε₂ of the transitions between bands is already over 1 at 0.3 eV, the lowest energy that is looked at, so no onset is given. A clear window, in which it stays under 1 just above the plasmon, is looked for only where the plasmon lies under 5 eV.", "At 633 nm, depending on the polarisation, the reflectance runs from 48 to 55%, a contrast of 7 points.", "The absorption of a small sphere of it in water has no strong, clear peak between 0.5 and 5 eV, but rises to 57 μm² per μm³ by 5 eV. The sphere's plasmon needs ε₁ near −3.5 and a small ε₂.", "From 3.73 eV to 5.93 eV, ε₁ is negative for one polarisation and positive for another, and that is the widest of several such stretches. But to count as hyperbolic it has to be larger in size than ε₂ in both, and no such range is 0.05 eV wide. Within that stretch it comes nearest at 5.40 eV, where ε is −1.2 + 7.0i along a and 1.3 + 7.5i perpendicular to the ab plane."]}, "run_times": {"this_property": ["r²SCAN single point with independent-particle optics (11 atoms, 420 k-points, 153 bands, k·p interpolation between the k-points): 64 s on 16 vCPUs (AMD EPYC)."]}}